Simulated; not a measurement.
{"formula": "Cu2MnSnSe4", "space_group": "I-42m", "property": "band gap", "method": {"name": "HSE06, without phonons or spin–orbit coupling", "program": "dft", "known_error": "In our tests on 44 magnetic insulators of 3d metals, HSE06 missed the measured gap, mostly an edge of absorption, by 0.7 eV on average, and was usually too wide."}, "notes": ["Whether the gap is direct is judged in the zone of the magnetic cell, which is twice as large as the crystal's primitive cell and folds its bands.", "HSE06 can hold up moments and open a false gap in a compound that is really a metal, as many with one d electron or a mixed valence are.", "HSE06 with spin–orbit coupling isn't set up here for magnets.", "Spin–orbit coupling, which is left out, may change this gap.", "The remaining notes are on the crystal's structure and ground state.", "The ground state's band edges weren't searched for again with spin–orbit coupling, so its gap with that may be too wide. The ground state's two gaps alone don't show whether spin–orbit coupling has inverted the bands.", "r²SCAN can choose the wrong magnetic order, or give one to a crystal that really has none."], "caution": "The crystal's structure or ground state is in some doubt; see the notes after the results.", "values": {"band_gap_eV": 0.86, "gap_type": "direct", "least_direct_gap_eV": 0.86, "band_gap_with_spin_orbit_eV": null}, "measured": ["Measured on Cu2MnSnSe4 (kesterite, I-4): band gap 0.88 eV (direct)."], "structure": {"cell": {"a": 5.763, "c": 11.413}, "sites": [["Cu", "4d", 0, 0.5, 0.25], ["Mn", "2a", 0, 0, 0], ["Sn", "2b", 0, 0, 0.5], ["Se", "8i", 0.2468, 0.2468, 0.1362]], "relaxed_in": "r²SCAN", "starting_structure": "a calculated one from the Materials Project"}, "ground_state": {"method": "r²SCAN", "program": "dft", "energy_above_hull_meV_per_atom": 12, "band_gap_eV": 0.16, "band_gap_with_spin_orbit_eV": 0.14, "magnetic_order": "antiferromagnetic"}, "notes_on_the_results": {"notes": ["The remaining notes are on the crystal's structure and ground state.", "Calculated moments can open a gap as narrow as this crystal's in one that is really a metal, as r²SCAN's do in TaSe₂, though a real gap may also be wider."]}, "run_times": {"this_property": ["HSE06 single point with band energies, 3 runs (16 atoms, 25 k-points, spin-polarised): from 4.0 min (bands at 1 k-point) to 8.4 min (bands at 5 k-points) on 16 vCPUs (AMD EPYC), summing to 17 min.", "PBEsol+U single point, 2 runs (16 atoms, 15 k-points, spin-polarised): 17 s each on 4 vCPUs (AMD EPYC).", "PBEsol+U search for the lowest filling of the orbitals (16 atoms, 15 k-points, spin-polarised, light settings): 9 s on 4 vCPUs (AMD EPYC).", "Together these used 4.5 vCPU-hours."]}}